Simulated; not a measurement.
{"formula": "C15H15ClO6", "space_group": "P2_1", "property": "Bader charges", "method": {"name": "r²SCAN+rVV10, with Bader's analysis of the density", "program": "our DFT code", "known_error": "In our tests on over 100 crystals, our DFT code's and VASP's mean charges of an element differed by 0.01 e in the median, and by about 0.3 e at most, in perchlorates, where our DFT code's match a calculation with all the electrons."}, "notes": ["Sites are numbered by element in the order of the structure's list, and are given only where an element's atoms differ by 0.05 e or more.", "A Bader charge is not an oxidation state: in a salt it's usually smaller, and in an alloy it also counts how the atoms share the space.", "Our own script averages the atoms' charges, and gives any maximum of the density on a bond between two like atoms of a non-metal or metalloid to those atoms.", "The remaining notes are on the crystal's structure and ground state.", "In a crystal of molecules, the gap in r²SCAN+rVV10 was typically 35 to 45% narrower than by G₀W₀ in our tests."], "structure": {"cell": {"a": 9.197, "b": 8.451, "c": 9.262, "beta": 93.48}, "sites": [["C", "2a", 0.0247, 0, 0.2482], ["C", "2a", 0.0357, 0.1599, 0.9863], ["C", "2a", 0.0932, 0.6591, 0.9426], ["C", "2a", 0.0955, 0.5822, 0.8108], ["C", "2a", 0.1252, 0.4219, 0.3464], ["C", "2a", 0.1518, 0.0006, 0.1749], ["C", "2a", 0.1599, 0.0838, 0.0452], ["C", "2a", 0.2669, 0.1158, 0.698], ["C", "2a", 0.2883, 0.4152, 0.3746], ["C", "2a", 0.3044, 0.0929, 0.9772], ["C", "2a", 0.3105, 0.1935, 0.8406], ["C", "2a", 0.3334, 0.9245, 0.5307], ["C", "2a", 0.3689, 0.3161, 0.1549], ["C", "2a", 0.4258, 0.1728, 0.0764], ["C", "2a", 0.4681, 0.2478, 0.8451], ["H", "2a", 0.018, 0.9376, 0.3498], ["H", "2a", 0.0367, 0.2212, 0.8836], ["H", "2a", 0.0752, 0.3124, 0.3812], ["H", "2a", 0.0817, 0.5201, 0.4072], ["H", "2a", 0.0957, 0.4418, 0.2319], ["H", "2a", 0.1903, 0.7162, 0.9893], ["H", "2a", 0.2232, 0.8777, 0.514], ["H", "2a", 0.2465, 0.9366, 0.2194], ["H", "2a", 0.2453, 0.3008, 0.8487], ["H", "2a", 0.3188, 0.3858, 0.4866], ["H", "2a", 0.3412, 0.5249, 0.3444], ["H", "2a", 0.3526, 0.0143, 0.4496], ["H", "2a", 0.344, 0.9738, 0.9548], ["H", "2a", 0.413, 0.8301, 0.5275], ["H", "2a", 0.481, 0.0897, 0.1506], ["O", "2a", 0.169, 0.1613, 0.6153], ["O", "2a", 0.3432, 0.4402, 0.0935], ["O", "2a", 0.3537, -0.0066, 0.6731], ["O", "2a", 0.3511, 0.2863, 0.2932], ["O", "2a", 0.4665, 0.8016, 0.2522], ["O", "2a", 0.4704, 0.7309, 0.0203], ["Cl", "2a", 0.2526, 0.5897, 0.7152]], "relaxed_in": "r²SCAN+rVV10", "starting_structure": "a measured one from the Crystallography Open Database"}, "values": {"mean_charges_e": {"C": 0.42, "H": 0.07, "O": -1.18, "Cl": -0.26}, "charges_of_unlike_sites_e": {"C1": 0.01, "C2": -0.03, "C3": 0.03, "C4": 0.02, "C5": -0.02, "C6": -0.03, "C7": -0.03, "C8": 1.68, "C9": 0.4, "C10": 0.03, "C11": 0.0, "C12": 0.42, "C13": 1.69, "C14": 0.46, "C15": 1.68, "H1": 0.09, "H2": 0.07, "H3": 0.04, "H4": 0.04, "H5": 0.03, "H6": 0.1, "H7": 0.05, "H8": 0.09, "H9": 0.1, "H10": 0.06, "H11": 0.07, "H12": 0.07, "H13": 0.08, "H14": 0.07, "H15": 0.11, "O1": -1.22, "O2": -1.22, "O3": -1.15, "O4": -1.15, "O5": -1.24, "O6": -1.12}, "mean_basin_volumes_Å3": {"C": 8.5, "H": 6.3, "O": 16.0, "Cl": 29.3}}, "ground_state": {"method": "r²SCAN+rVV10", "program": "our DFT code", "energy_above_hull_meV_per_atom": 226, "magnetic_order": "none"}, "notes_on_the_results": {"notes": ["The basins leave out 3% of the cell, where the density is under 0.001 electrons per bohr³."]}, "run_times": {"this_property": ["Our DFT code, r²SCAN+rVV10 single point with Bader charges (74 atoms, 54 k-points): 57 s on 16 vCPUs (Intel Xeon)."]}}